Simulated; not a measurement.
{"formula": "ZrBr3", "space_group": "P6_3/mcm", "property": "magnetic ground state among collinear orders", "method": {"name": "r²SCAN+rVV10", "program": "dft", "known_error": "On insulators without a U in our tests, it told rightly whether a magnet has a net moment or is an antiferromagnet in 124 of 135, missed measured ordered moments by 0.4 μB on average, and gave an order to 9 of 22 that really have none. Its competing phases and elements may have used one too. Put on one zero, their energies agreed within 0.13 meV per atom in nine of ten, but about one magnetic run in fifty ended in another state."}, "notes": ["The moments are spins alone, and a site's is that within a sphere whose radius is about 0.4 of its atom's shortest bond."], "caution": "Some of these results are doubtful; see the notes after them.", "structure": {"cell": {"a": 6.748, "c": 6.211}, "sites": [["Zr", "2b", 0, 0, 0], ["Br", "6g", 0.3267, 0, 0.25]], "relaxed_in": "r²SCAN+rVV10", "starting_structure": "a calculated one from the Materials Project"}, "values": {"magnetic_order": "antiferromagnetic", "kind_of_order_is_decided_in_this_method": true, "net_moment_μB_per_formula_unit": 0.0, "site_moments_μB": {"Zr": [0.17, -0.17]}, "list_of_orders": [{"order": "the ground state's order (spins opposed in all of the Zr–Zr pairs at 3.10 Å and 2/3 at 6.75 Å)", "energy_meV_per_magnetic_atom": -10.0}, {"order": "spins opposed in all of the Zr–Zr pairs at 3.10 Å and none at 6.75 Å", "energy_meV_per_magnetic_atom": -9.7}, {"order": "parallel spins (0.1 μB on Zr)", "energy_meV_per_magnetic_atom": 0}, {"order": "no moments", "energy_meV_per_magnetic_atom": 9.8}]}, "ground_state": {"method": "r²SCAN+rVV10", "program": "dft", "energy_above_hull_meV_per_atom": 0}, "notes_on_the_results": {"notes": ["By their coarse meshes of k-points, the list's energies can be several meV off.", "Spins are opposed in all of the Zr–Zr pairs at 3.11 Å. The spins form alternating (102) layers, 2.7 Å apart.", "This is the lowest state found from seven collinear starts. The list's distances and energies, per Zr, are from rougher runs with fewer k-points, on the structure relaxed from parallel spins. With the two compared states relaxed and with the full k-points, this state lies 8.1 meV per Zr below parallel spins.", "In r²SCAN+rVV10, a gap as narrow as this crystal's is often half the real one, or less."]}}